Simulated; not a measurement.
{"formula": "Sr2AgGa7", "space_group": "P-4m2", "property": "optical response and colour of a metal", "method": {"name": "r²SCAN", "program": "dft", "known_error": "In our tests on 21 metals, its reflectance near 633 nm missed the measured one by 4 percentage points in the median, but by 19 to 28 in copper, TiN and AuAl₂, and in an earlier test by 38 in VN."}, "notes": ["The spectrum is that of independent particles, without local fields or spin–orbit coupling. The free electrons' damping isn't calculated, but taken as 0.1 eV. The transitions between bands are smeared by 0.1 eV, and their lifetimes, which would smooth peaks and dips, are left out.", "A reflectance is a flat surface's at normal incidence, and the colour is that of its mirror reflection in daylight. They and ε are means over polarisations. The film is free-standing and has that mean ε, and the sunlight is AM1.5G. The sphere is far smaller than the wavelength, and a value for a range is a mean over photon energy.", "The lowest plasmon is taken as the first energy at which ε₁ rises through zero with an ε₂ under 2, or under 5 if that zero is sharp. The strongest peak of energy loss can lie far higher. Over 8 eV ε₁ often grazes zero, so the plasmon can be many eV wide, and another zero could have counted. Its energy hasn't been tested against measurement."], "values": {"unscreened_plasma_energy_of_free_electrons_eV": 4.65, "least_unscreened_plasma_energy_over_polarisations_eV": 3.11, "polarisation_of_plasmon_and_onset": "across c", "lowest_plasmon_eV": 12.77, "interband_onset_eV": null, "reflectance_percent": {"450 nm": 57, "550 nm": 60, "633 nm": 57, "650 nm": 57}, "permittivity_at_633_nm": {"ε1": 1.1, "ε2": 25}, "interband_ε2": {"0.5 eV": 52, "0.75 eV": 37, "1 eV": 20, "1.25 eV": 21, "1.5 eV": 18, "2 eV": 25, "3 eV": 17, "5 eV": 5.1}, "colour_CIELAB": {"L*": 81, "a*": -3, "b*": 1, "C*": 3}, "sunlight_absorbed_by_an_opaque_piece_percent": 39, "daylight_through_a_10_nm_film_percent": 17, "width_of_hyperbolic_range_eV": 0.0, "absorption_of_a_small_sphere_in_water_um2_per_um3": {"400 to 700 nm": 12, "700 to 1350 nm": 6.0}, "mean_interband_ε2_from_800_to_2500_nm": 27}, "structure": {"cell": {"a": 4.406, "c": 10.839}, "sites": [["Sr", "2g", 0, 0.5, 0.2524], ["Ag", "1a", 0, 0, 0], ["Ga", "1b", 0.5, 0.5, 0], ["Ga", "1c", 0.5, 0.5, 0.5], ["Ga", "1d", 0, 0, 0.5], ["Ga", "2g", 0, 0.5, 0.6325], ["Ga", "2g", 0, 0.5, 0.8665]], "relaxed_in": "r²SCAN", "starting_structure": "a calculated one from the Alexandria database"}, "ground_state": {"method": "r²SCAN", "program": "dft", "energy_above_hull_meV_per_atom": 1, "magnetic_order": "none"}, "notes_on_the_results": {"notes": ["The free electrons' plasma energy is 4.65 eV (5.3 across c and 3.1 along c). The plasmon is given for light polarised across c, where the crystal conducts best. That polarisation's ε₁ first rises through zero at 1.46 eV, but with an ε₂ of 15 that is too damped to count as a plasmon. The lowest zero that is sharp, or has little loss, is the plasmon at 12.77 eV.", "Up to 8 eV, the mean ε₂ of the transitions between bands has a local peak of 26 at 1.9 eV. For light polarised across c, the ε₂ of the transitions between bands is already over 1 at 0.3 eV, the lowest energy that is looked at, so no onset is given. A clear window, in which it stays under 1 just above the plasmon, is looked for only where the plasmon lies under 5 eV.", "Between 0.5 and 5 eV, a small sphere of it in water absorbs with its most prominent peak at 1.44 eV, where its cross-section for each volume is 8.6 μm² per μm³ and ε is −0.83 + 15i for the polarisation that absorbs most. By 5 eV that cross-section has risen further, to 98. The sphere's plasmon needs ε₁ near −3.5 and a small ε₂.", "From 1.06 eV to 1.24 eV, ε₁ is negative for one polarisation and positive for another, and that is the widest of several such stretches. But to count as hyperbolic it has to be larger in size than ε₂ in both, and no such range is 0.05 eV wide. Within that stretch it comes nearest at 1.16 eV, where ε is −11 + 19i across c and 2.5 + 30i along c."]}, "run_times": {"this_property": ["r²SCAN single point with independent-particle optics (10 atoms, 294 k-points, 147-point k-mesh for the optics, 137 bands, k·p interpolation between the k-points): 80 s on 4 vCPUs (AMD EPYC)."]}}